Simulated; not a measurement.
{"series": "Fe adatoms on faces of Mo", "what_changes": "the face", "about": "These values are gathered from the members' own records, and the series may have further members that aren't given here. A pair of members is compared in the methods that have both. The methods disagree on it if two put it in opposite orders, each by more than any stated margin, and it's otherwise too close to tell if one is within that margin. Signs are counted likewise. A percentage is null where the mean size is within the margin. Agreement between methods doesn't show that they're right.", "quantities": [{"quantity": "barrier for hopping, in the easiest direction, in eV", "methods_and_checks": ["Plane-wave PAW in the DFT code. Sites and paths were searched on a learned potential that was corrected to each member's first method, and were converged in every semilocal one, while any hybrid's values are single points. A barrier for hopping is the highest saddle on the lowest route that was found from the adatom's lowest site to a copy of it, less that site's energy. On flat faces, mostly of metals, r²SCAN+rVV10's barriers have a median error of 26% against 87 measurements, which misses our mark of 20%."], "members": [{"member": "Mo(100)", "note": "Its own record lists a doubt.", "PBEsol": 0.969, "r²SCAN+rVV10": 0.983, "RPBE": 0.963}, {"member": "Mo(110)", "r²SCAN+rVV10": 0.406, "PBEsol": 0.462, "RPBE": 0.394}, {"member": "Mo(211)", "note": "Its own record lists a doubt.", "r²SCAN+rVV10": 0.497, "PBEsol": 0.486, "RPBE": 0.432}], "agreement": {"margin": 0.02, "all methods": {"on_each_member's_sign": {"agree": 3, "disagree": 0}, "on_each_pair's_order": {"agree": 3, "disagree": 0}}, "r²SCAN+rVV10 against PBEsol": {"on_each_member's_sign": {"agree": 3, "disagree": 0}, "on_each_pair's_order": {"agree": 3, "disagree": 0}, "mean_difference": -0.0103, "mean_absolute_difference_as_percent_of_the_mean_size": 4.2, "mean_absolute_difference_in_changes_between_members_as_percent_of_their_mean_size": 13.8}, "RPBE against PBEsol": {"on_each_member's_sign": {"agree": 3, "disagree": 0}, "on_each_pair's_order": {"agree": 3, "disagree": 0}, "mean_difference": -0.0427, "mean_absolute_difference_as_percent_of_the_mean_size": 6.7, "mean_absolute_difference_in_changes_between_members_as_percent_of_their_mean_size": 12.2}}}, {"quantity": "barrier for exchange with a surface atom, in eV", "methods_and_checks": ["Plane-wave PAW in the DFT code. Sites and paths were searched on a learned potential that was corrected to each member's first method, and were converged in every semilocal one, while any hybrid's values are single points. In an exchange the adatom takes a surface atom's place, and that atom becomes the adatom. On flat faces, mostly of metals, r²SCAN+rVV10's barriers have a median error of 26% against 87 measurements, which misses our mark of 20%."], "members": [{"member": "Mo(100)", "note": "Its own record lists a doubt.", "PBEsol": 1.09, "r²SCAN+rVV10": 1.302, "RPBE": 1.131}, {"member": "Mo(211)", "note": "Its own record lists a doubt.", "r²SCAN+rVV10": 1.626, "PBEsol": 1.365, "RPBE": 1.367}], "agreement": {"margin": 0.02, "all methods": {"on_each_member's_sign": {"agree": 2, "disagree": 0}, "on_each_pair's_order": {"agree": 1, "disagree": 0}}, "r²SCAN+rVV10 against PBEsol": {"on_each_member's_sign": {"agree": 2, "disagree": 0}, "on_each_pair's_order": {"agree": 1, "disagree": 0}, "mean_difference": 0.236, "mean_absolute_difference_as_percent_of_the_mean_size": 19.3, "mean_absolute_difference_in_changes_between_members_as_percent_of_their_mean_size": 17.8}, "RPBE against PBEsol": {"on_each_member's_sign": {"agree": 2, "disagree": 0}, "on_each_pair's_order": {"agree": 1, "disagree": 0}, "mean_difference": 0.0215, "mean_absolute_difference_as_percent_of_the_mean_size": 1.8, "mean_absolute_difference_in_changes_between_members_as_percent_of_their_mean_size": 14.2}}}, {"quantity": "adsorption energy, in eV", "methods_and_checks": ["Plane-wave PAW in the DFT code. Sites and paths were searched on a learned potential that was corrected to each member's first method, and were converged in every semilocal one, while any hybrid's values are single points. An adsorption energy is from the clean slab and the free atom, and is negative where the atom binds. Against 26 measured adsorption energies of metal atoms, nearly all on metals, r²SCAN+rVV10's median error is 26% (0.53 eV; always guessing the measured median gives 15%), and it binds too strongly in 21. That misses our mark of 10%."], "members": [{"member": "Mo(100)", "note": "Its own record lists a doubt.", "PBEsol": -5.41, "r²SCAN+rVV10": -4.559, "RPBE": -4.081}, {"member": "Mo(110)", "r²SCAN+rVV10": -4.219, "PBEsol": -4.885, "RPBE": -3.754}, {"member": "Mo(211)", "note": "Its own record lists a doubt.", "r²SCAN+rVV10": -4.592, "PBEsol": -5.225, "RPBE": -4.023}], "agreement": {"margin": 0.02, "all methods": {"on_each_member's_sign": {"agree": 3, "disagree": 0}, "on_each_pair's_order": {"agree": 2, "disagree": 1}}, "r²SCAN+rVV10 against PBEsol": {"on_each_member's_sign": {"agree": 3, "disagree": 0}, "on_each_pair's_order": {"agree": 2, "disagree": 1}, "mean_difference": 0.717, "mean_absolute_difference_as_percent_of_the_mean_size": 13.9, "mean_absolute_difference_in_changes_between_members_as_percent_of_their_mean_size": 41.5}, "RPBE against PBEsol": {"on_each_member's_sign": {"agree": 3, "disagree": 0}, "on_each_pair's_order": {"agree": 3, "disagree": 0}, "mean_difference": 1.22, "mean_absolute_difference_as_percent_of_the_mean_size": 23.6, "mean_absolute_difference_in_changes_between_members_as_percent_of_their_mean_size": 37.7}}}]}